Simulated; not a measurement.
{"material": "amorphous SiO₂/largely crystalline HfO₂ with an oxide layer of 75% Ga and 25% Ba", "family": "dipole layers between amorphous silica and largely crystalline hafnia", "design": {"dopant": "Ga", "codopant": "Ba", "share": 25}, "added_cations_1e14_per_cm2": {"Ba": 1.81, "Ga": 5.44}, "method": "Learned potentials made this structure. NEP89 quenched the two films, and PET-MAD relaxed them, and then, with every mass set to 25 u, melted the middle of the stack at 5000 K, held it at 3200 K for 4.5 ps, cooled it to 1400 K in 9 ps and then to 100 K, and relaxed it. r²SCAN at 500 eV (PAW, Γ point, dipole correction) then relaxed it for up to 12 steps, towards 0.12 eV/Å. Atoms tagged 0 stayed where the potentials put them, and those tagged 2 moved as one body. The undoped stacks' and crystalline oxides' values were calculated beforehand in the DFT code, with the same PAW files. A threshold shift is the vacuum step of a blank, which is the same stack with a layer of HfO₂, less this stack's.", "check_against_measurements": "This method missed its check: for six elements, differences between mean shifts were 0.32 V off, where 0.25 was allowed and predicting no change gives 0.44. That supports a large change's direction, and not its size. The other quantities are unchecked. No measured shift was compared for Ba. No measured shift was compared for Ga.", "limits": "There is no silicon channel, gate metal or fixed charge, and the layer was put at the interface by hand. The potentials have no explicit long-range electrostatics. PET-MAD's energies favour large dipoles more than r²SCAN's do, so it probably exaggerates differences between layers. The slab's free faces can set its gap. The melt's height is fixed by an assumed volume for each oxide, which the added thickness mostly repeats.", "note": "This is one small glass. Its step scatters from glass to glass by 0.6 to 1.2 V, depending on the layer, so only the mean of many is a prediction. A state's shares are as the DFT code divides it among the atoms, and another division would give other shares.", "zero_of_the_shifts": "The blank only adds HfO₂ to HfO₂, which should shift nothing, yet its vacuum step lies 0.26 ± 0.05 V from that of the stack with no layer, for an unknown cause. So the zero of these shifts is unsure by about that much, and those from the blank were mostly more negative than the measured ones.", "threshold_shift_of_all_cells_V": {"mean": -0.39, "standard_error": 0.079, "cells": 128, "mean_from_the_stack_with_no_layer": -0.126}, "r2SCAN": {"vacuum_step_hafnia_less_silica_eV": -1.138, "slab_gap_eV": 4.162, "highest_filled_state_shares": {"O": 0.95, "Si": 0.0, "Hf": 0.04, "Ga": 0.0, "Ba": 0.0}, "lowest_empty_state_shares": {"O": 0.57, "Si": 0.02, "Hf": 0.17, "Ga": 0.23, "Ba": 0.02}, "threshold_shift_V": -0.422, "largest_force_left_eV_per_angstrom": 0.095, "dopants": {"Ba": {"effective_coordination_number": 6.28, "oxygen_bond_angstrom": 2.86, "share_of_its_oxygens_on_Si": 0.27, "share_of_its_oxygens_on_Hf": 0.73}, "Ga": {"effective_coordination_number": 4.08, "oxygen_bond_angstrom": 1.882, "share_of_its_oxygens_on_Si": 0.2, "share_of_its_oxygens_on_Hf": 0.8}}, "Si_O_Si_bridges": 44, "oxygens_on_one_Si": 8, "O_O_bonds": 0}, "structure_from_the_learned_potentials": {"cell_angstrom": [10.5, 10.5, 29.0], "elements": "O O Si O O O O Si Si O O Si O O O Si O O Si Si Si O O Si O O O Si O O Si Si O O O O O Si Si O O O Si Si O O Si O O Si O O O O O O O O O Si O Si Si O O O O Si Si O O Si O Hf O Hf O Hf Hf O O Hf Hf O O O O Hf O O O O O O O Hf O Hf O Hf O Hf O O Hf O O Hf O O O Hf O Hf O O O O O Hf O O O Hf O O O O Hf Hf O Hf Hf Hf O O O Hf O O O O O Hf O Ga Ga O O Ga O Ga O Ba Ga O O O O Ga O O Ba", "tags": "0111010001010011100100100000110011000100101011101110101000011010111101111122111211212222112221121111121221112222222211111211121212211212222112221111111111111111111", "positions_angstrom": [[2.293, 9.936, 7.233], [7.761, 0.551, 10.019], [5.488, 7.061, 14.254], [2.619, 5.145, 10.919], [10.026, 10.475, 7.438], [8.091, 9.104, 12.03], [7.614, 9.796, 6.13], [3.198, 8.731, 6.639], [0.568, 2.601, 8.706], [4.27, 1.546, 12.7], [9.346, 1.275, 5.341], [3.796, 1.339, 11.156], [1.461, 1.271, 8.714], [9.196, 4.045, 5.473], [5.905, 3.611, 12.858], [6.333, 5.981, 9.856], [6.866, 7.238, 13.382], [6.15, 9.936, 8.285], [1.002, 10.329, 8.133], [7.2, 3.897, 11.884], [3.392, 6.002, 7.515], [3.493, 7.612, 7.792], [8.251, 4.924, 12.531], [0.441, 7.893, 5.839], [5.853, 1.203, 6.323], [0.282, 7.858, 7.48], [1.754, 5.787, 7.582], [6.083, 5.442, 6.781], [7.29, 7.068, 10.613], [4.971, 0.454, 10.459], [0.398, 6.431, 8.291], [9.341, 2.633, 6.262], [6.732, 4.502, 10.422], [3.651, 2.762, 10.371], [2.081, 8.043, 5.567], [0.166, 2.857, 7.164], [4.703, 9.292, 6.157], [2.983, 4.1, 9.747], [6.062, 10.117, 6.669], [10.09, 9.16, 5.257], [4.389, 6.562, 13.134], [6.029, 2.026, 8.784], [4.3, 7.217, 11.64], [9.2, 10.286, 6.033], [0.827, 9.584, 9.6], [1.482, 3.765, 9.252], [0.913, 10.295, 11.066], [9.614, 5.577, 7.695], [10.108, 0.786, 11.357], [4.613, 2.901, 13.599], [9.678, 2.49, 9.547], [6.267, 6.156, 8.224], [5.362, 8.482, 11.713], [4.55, 5.86, 6.314], [2.383, 0.51, 11.272], [10.116, 6.56, 5.327], [7.469, 5.895, 6.007], [5.995, 3.833, 6.784], [8.076, 2.392, 7.242], [6.236, 0.572, 9.452], [8.629, 5.043, 15.344], [9.087, 5.544, 6.118], [8.871, 1.583, 10.622], [3.85, 4.76, 8.485], [0.724, 9.239, 12.284], [2.74, 7.611, 11.378], [4.85, 6.304, 10.433], [1.615, 6.398, 11.153], [6.465, 2.39, 7.267], [8.017, 2.495, 11.654], [0.629, 6.619, 9.857], [6.948, 8.006, 11.92], [6.51, 4.546, 20.095], [7.254, 8.546, 18.381], [4.723, 0.546, 21.733], [8.215, 1.808, 23.312], [0.404, 7.842, 16.888], [1.334, 9.048, 18.405], [4.697, 5.315, 19.347], [6.461, 2.959, 23.741], [0.866, 7.534, 19.523], [4.382, 7.537, 16.958], [9.961, 4.394, 22.21], [7.98, 7.637, 16.596], [4.722, 5.796, 21.728], [9.968, 0.517, 23.686], [1.211, 0.551, 21.729], [4.717, 7.055, 23.309], [0.277, 2.389, 18.508], [0.677, 5.046, 15.198], [9.97, 8.209, 23.739], [8.218, 8.524, 21.926], [4.72, 8.523, 21.921], [5.39, 1.395, 18.102], [8.222, 4.706, 17.743], [4.716, 1.808, 23.312], [4.631, 4.164, 17.783], [8.235, 5.534, 19.631], [5.984, 6.64, 18.255], [9.775, 5.463, 13.639], [2.132, 2.87, 16.27], [1.212, 1.809, 23.311], [0.197, 10.383, 19.483], [1.212, 3.275, 21.919], [1.214, 7.059, 23.306], [2.822, 1.325, 18.306], [0.66, 10.258, 16.733], [1.38, 5.701, 19.566], [6.471, 0.518, 23.684], [4.714, 3.27, 21.917], [2.964, 5.766, 23.671], [9.968, 9.646, 22.213], [8.21, 5.801, 21.729], [2.963, 4.389, 22.207], [8.212, 3.274, 21.921], [1.206, 5.799, 21.726], [6.329, 9.73, 19.901], [2.938, 4.444, 20.113], [2.888, 7.007, 15.738], [9.476, 8.99, 16.067], [2.795, 9.962, 20.044], [2.965, 8.206, 23.737], [9.8, 2.242, 16.021], [4.107, 2.514, 16.991], [10.018, 4.721, 20.087], [6.465, 5.766, 23.685], [8.454, 7.4, 19.441], [6.465, 8.208, 23.743], [4.523, 10.285, 18.873], [6.47, 9.641, 22.215], [8.223, 0.551, 21.731], [1.446, 1.333, 19.786], [9.892, 4.14, 16.655], [6.463, 4.393, 22.212], [0.786, 5.208, 17.708], [9.962, 2.96, 23.739], [2.965, 0.517, 23.68], [8.216, 7.056, 23.313], [2.964, 2.958, 23.737], [3.285, 6.568, 18.589], [8.467, 9.922, 17.585], [1.217, 8.526, 21.915], [9.961, 5.767, 23.681], [2.968, 9.642, 22.212], [9.393, 10.348, 14.4], [1.364, 6.359, 16.313], [9.568, 8.996, 13.056], [9.696, 7.627, 14.306], [4.949, 8.373, 15.02], [7.362, 5.913, 16.41], [10.451, 3.336, 13.577], [0.917, 1.559, 16.869], [5.725, 6.047, 15.543], [7.998, 1.481, 19.133], [1.746, 3.198, 14.372], [4.872, 2.418, 15.14], [0.666, 6.162, 12.402], [3.26, 3.794, 13.597], [5.531, 9.144, 17.528], [10.12, 1.567, 14.221], [3.177, 9.136, 17.593], [1.435, 1.301, 14.323], [2.738, 9.546, 14.171]]}, "structure_after_r2SCAN": {"cell_angstrom": [10.5, 10.5, 29.0], "elements": "O O Si O O O O Si Si O O Si O O O Si O O Si Si Si O O Si O O O Si O O Si Si O O O O O Si Si O O O Si Si O O Si O O Si O O O O O O O O O Si O Si Si O O O O Si Si O O Si O Hf O Hf O Hf Hf O O Hf Hf O O O O Hf O O O O O O O Hf O Hf O Hf O Hf O O Hf O O Hf O O O Hf O Hf O O O O O Hf O O O Hf O O O O Hf Hf O Hf Hf Hf O O O Hf O O O O O Hf O Ga Ga O O Ga O Ga O Ba Ga O O O O Ga O O Ba", "tags": "0111010001010011100100100000110011000100101011101110101000011010111101111122111211212222112221121111121221112222222211111211121212211212222112221111111111111111111", "positions_angstrom": [[2.293, 9.936, 7.233], [7.786, 0.573, 10.004], [5.643, 7.191, 14.172], [2.633, 5.156, 10.905], [10.026, 10.475, 7.438], [8.211, 9.139, 11.908], [7.614, 9.796, 6.13], [3.198, 8.731, 6.639], [0.568, 2.601, 8.706], [4.341, 1.594, 12.66], [9.346, 1.275, 5.341], [3.848, 1.368, 11.127], [1.461, 1.271, 8.714], [9.196, 4.045, 5.473], [6.012, 3.661, 12.751], [6.435, 5.956, 9.838], [6.992, 7.285, 13.253], [6.15, 9.936, 8.285], [1.002, 10.329, 8.133], [7.342, 3.923, 11.839], [3.392, 6.002, 7.515], [3.493, 7.612, 7.792], [8.356, 4.964, 12.508], [0.441, 7.893, 5.839], [5.853, 1.203, 6.323], [0.282, 7.858, 7.48], [1.754, 5.787, 7.582], [6.083, 5.442, 6.781], [7.406, 7.079, 10.508], [5.008, 0.456, 10.457], [0.398, 6.431, 8.291], [9.341, 2.633, 6.262], [6.924, 4.489, 10.346], [3.689, 2.782, 10.345], [2.081, 8.043, 5.567], [0.166, 2.857, 7.164], [4.703, 9.292, 6.157], [2.987, 4.106, 9.742], [6.062, 10.117, 6.669], [10.09, 9.16, 5.257], [4.472, 6.713, 13.117], [6.029, 2.026, 8.784], [4.406, 7.249, 11.582], [9.2, 10.286, 6.033], [0.872, 9.569, 9.585], [1.488, 3.758, 9.254], [0.989, 10.312, 11.032], [9.614, 5.577, 7.695], [10.17, 0.784, 11.31], [4.73, 2.973, 13.497], [9.677, 2.503, 9.53], [6.267, 6.156, 8.224], [5.484, 8.5, 11.557], [4.55, 5.86, 6.314], [2.446, 0.538, 11.228], [10.116, 6.56, 5.327], [7.469, 5.895, 6.007], [5.995, 3.833, 6.784], [8.076, 2.392, 7.242], [6.26, 0.575, 9.446], [8.792, 5.204, 15.369], [9.087, 5.544, 6.118], [8.914, 1.577, 10.612], [3.85, 4.76, 8.485], [0.839, 9.276, 12.261], [2.853, 7.63, 11.255], [4.974, 6.205, 10.497], [1.684, 6.45, 11.12], [6.465, 2.39, 7.267], [8.129, 2.495, 11.684], [0.655, 6.634, 9.848], [7.068, 8.041, 11.791], [6.873, 4.764, 20.023], [7.55, 8.73, 18.301], [5.098, 0.811, 21.649], [8.59, 2.073, 23.228], [0.595, 8.02, 16.796], [1.571, 9.255, 18.232], [5.055, 5.434, 19.24], [6.836, 3.224, 23.657], [1.282, 7.749, 19.402], [4.635, 7.662, 16.848], [10.337, 4.659, 22.126], [8.191, 7.814, 16.495], [5.098, 6.061, 21.644], [10.344, 0.782, 23.602], [1.587, 0.816, 21.645], [5.092, 7.32, 23.226], [0.547, 2.584, 18.408], [0.823, 5.227, 15.128], [10.346, 8.474, 23.655], [8.594, 8.789, 21.842], [5.095, 8.788, 21.837], [5.621, 1.538, 17.925], [8.536, 4.81, 17.754], [5.091, 2.073, 23.228], [4.917, 4.272, 17.695], [8.615, 5.734, 19.571], [6.354, 6.702, 18.054], [9.858, 5.582, 13.618], [2.332, 3.03, 16.118], [1.588, 2.074, 23.227], [0.5, 10.566, 19.418], [1.587, 3.54, 21.836], [1.59, 7.324, 23.222], [3.03, 1.473, 18.12], [0.885, 10.431, 16.569], [1.752, 5.911, 19.467], [6.847, 0.783, 23.6], [5.09, 3.535, 21.834], [3.34, 6.031, 23.588], [10.343, 9.911, 22.129], [8.586, 6.066, 21.645], [3.339, 4.654, 22.123], [8.588, 3.54, 21.838], [1.582, 6.064, 21.642], [6.654, 9.961, 19.782], [3.3, 4.637, 20.028], [3.072, 7.21, 15.681], [9.654, 9.143, 15.943], [3.141, 10.261, 19.976], [3.341, 8.471, 23.654], [9.998, 2.4, 15.96], [4.309, 2.664, 16.865], [10.404, 4.958, 20.02], [6.841, 6.031, 23.601], [8.79, 7.595, 19.322], [6.841, 8.473, 23.659], [4.807, 10.448, 18.75], [6.846, 9.906, 22.131], [8.598, 0.816, 21.647], [1.748, 1.517, 19.688], [10.151, 4.291, 16.633], [6.839, 4.658, 22.128], [1.083, 5.395, 17.64], [10.338, 3.225, 23.655], [3.341, 0.782, 23.596], [8.592, 7.321, 23.23], [3.34, 3.223, 23.653], [3.675, 6.72, 18.503], [8.72, 10.106, 17.492], [1.593, 8.791, 21.832], [10.337, 6.032, 23.598], [3.344, 9.907, 22.128], [9.494, 10.504, 14.293], [1.546, 6.534, 16.208], [9.654, 9.113, 12.978], [9.81, 7.775, 14.249], [5.162, 8.541, 14.91], [7.513, 6.076, 16.452], [10.581, 3.49, 13.515], [1.138, 1.726, 16.771], [5.895, 6.212, 15.474], [8.253, 1.701, 18.989], [1.888, 3.308, 14.23], [5.042, 2.507, 15.026], [0.759, 6.288, 12.392], [3.412, 3.903, 13.48], [5.786, 9.221, 17.476], [10.242, 1.714, 14.159], [3.427, 9.303, 17.504], [1.559, 1.431, 14.166], [2.88, 9.658, 14.123]]}, "run_times": ["melt and quench of 2 cells with the learned potential PET-MAD, 64 runs (163 atoms): 2,168 to 7,586 s each on 4 vCPUs (AMD EPYC, Intel Xeon).", "r²SCAN relaxation, 128 runs (163 atoms): 116 to 710 s each on 16 vCPUs (AMD EPYC, Intel Xeon).", "HSE06 single point, 4 runs (163 atoms): 454 to 679 s each on 16 vCPUs (AMD EPYC)."]}